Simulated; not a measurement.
{"formula": "KCeNbO5", "space_group": "C2/c", "property": "refractive index and optical absorption", "method": {"name": "r²SCAN by independent particles, moved to HSE06's gap, without excitons, local fields, phonons or spin–orbit coupling", "program": "dft", "known_error": "In our tests on 54 crystals with direct gaps over 1.2 eV, it missed the refractive index measured below the gap by 3% on average, while Abbe numbers were about a quarter too high, and absorption near the edge was often only half the measured."}, "notes": ["r²SCAN misplaces the f levels of Ce, so the transitions from or to them are unreliable.", "The onsets share the error of HSE06's gap. In our three tests on gaps that end in an empty f level, HSE06 without spin–orbit coupling lay 0 to 1.1 eV above the measured optical gap.", "Coordinates of k are in the reciprocal axes of the conventional cell.", "The remaining notes are on the crystal's structure and ground state.", "The gap in r²SCAN is typically 20 to 30% too narrow, by our tests."], "caution": "Some of these results are doubtful; see the notes after them.", "values": {"refractive_index_at_long_wavelengths": 1.87, "electronic_permittivity": 3.5, "refractive_index_at_589_nm": 1.91, "refractive_index_at_589_nm_by_polarisation": {"nearly perpendicular to the bc plane": 1.84, "along b": 1.89, "at 5° from c": 2.01}, "birefringence_at_long_wavelengths": 0.155, "birefringence_at_589_nm": 0.172, "abbe_number": 28, "onset_of_direct_absorption_at_1_per_μm_eV": 4.53, "onset_above_band_gap_eV": 0.54, "onset_of_direct_absorption_at_10_per_μm_eV": 4.82, "direct_absorption_at_589_nm_per_μm": 0, "efficiency_of_an_ideal_solar_cell_0.5_μm_thick_by_direct_absorption_percent": 0.0}, "structure": {"cell": {"a": 7.609, "b": 10.174, "c": 8.014, "beta": 113.65}, "sites": [["K", "4e", 0, 0.3281, 0.25], ["Ce", "4a", 0, 0, 0], ["Nb", "4e", 0, 0.6842, 0.25], ["O", "4e", 0, 0.0659, 0.25], ["O", "8f", 0.098, 0.21, 0.6188], ["O", "8f", 0.186, 0.4254, 0.9078]], "relaxed_in": "r²SCAN", "starting_structure": "a calculated one from the Alexandria database"}, "ground_state": {"method": "r²SCAN", "program": "dft", "energy_above_hull_meV_per_atom": 115, "magnetic_order": "none"}, "notes_on_the_results": {"notes": ["Every transition is moved up by 1.69 eV, which makes the least direct gap 4.01 eV, as in HSE06. That is also its band gap, to within 0.02 eV.", "The transition across r²SCAN's least direct gap, at the zone-boundary point k = (0, 1, 0), is forbidden or nearly so: its Kane energy 2|p|²/m is under 0.01 eV. No transition at that point up to 3.0 eV higher has a mean Kane energy of 1 eV.", "Direct absorption that is under 1 per μm, but can still matter in a thick piece, begins at the least direct gap of 4.01 eV.", "Some polarisation reaches 1 per μm at 4.40 eV, and at 4.64 eV all of them do, a spread of 0.24 eV. The first polarisation lies at 3° from c and the last at 36° from a, 81° apart.", "Up to 11 eV, the mean ε₂, smoothed by 0.1 eV, has peaks of 3.1 at 5.2 eV, 5.4 at 7.8 eV and 4.5 at 9.8 eV.", "Spin–orbit coupling, which is left out, narrows the least direct gap by 0.11 eV, and may move the onsets by as much."]}, "run_times": {"this_property": ["HSE06 single point with band energies (16 atoms, 45 k-points, bands at 7 k-points): 2.7 min on 16 vCPUs (Intel Xeon).", "r²SCAN single point with independent-particle optics (16 atoms, 63 k-points, 155 bands, k·p interpolation between the k-points): 93 s on 4 vCPUs (Intel Xeon).", "r²SCAN single point with independent-particle optics (16 atoms, 63 k-points, 1 k-point for the optics, 59 empty bands): 44 s on 4 vCPUs (Intel Xeon).", "Together these used 53 vCPU-minutes."]}}